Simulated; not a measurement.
{"material": "amorphous SiO₂/largely crystalline HfO₂ with an oxide layer of 75% Sc and 25% Ta", "family": "dipole layers between amorphous silica and largely crystalline hafnia", "design": {"dopant": "Ta", "codopant": "Sc", "share": 75}, "added_cations_1e14_per_cm2": {"Sc": 5.44, "Ta": 1.81}, "method": "Learned potentials made this structure. NEP89 quenched the two films, and PET-MAD relaxed them, and then, with every mass set to 25 u, melted the middle of the stack at 5000 K, held it at 3200 K for 4.5 ps, cooled it to 1400 K in 9 ps and then to 100 K, and relaxed it. r²SCAN at 500 eV (PAW, Γ point, dipole correction) then relaxed it for up to 12 steps, towards 0.12 eV/Å. Atoms tagged 0 stayed where the potentials put them, and those tagged 2 moved as one body. The undoped stacks' and crystalline oxides' values were calculated beforehand in the DFT code, with the same PAW files. A threshold shift is the vacuum step of a blank, which is the same stack with a layer of HfO₂, less this stack's.", "check_against_measurements": "This method missed its check: for six elements, differences between mean shifts were 0.32 V off, where 0.25 was allowed and predicting no change gives 0.44. That supports a large change's direction, and not its size. The other quantities are unchecked. Measured with Sc alone, in other stacks: −0.05 V for a whole film of its oxide, with fixed charge taken out (Adachi et al., ECS Transactions 11(4), 157, 2007).", "limits": "There is no silicon channel, gate metal or fixed charge, and the layer was put at the interface by hand. The potentials have no explicit long-range electrostatics. PET-MAD's energies favour large dipoles more than r²SCAN's do, so it probably exaggerates differences between layers. The slab's free faces can set its gap. The melt's height is fixed by an assumed volume for each oxide, which the added thickness mostly repeats.", "note": "This is one small glass. Its step scatters from glass to glass by 0.6 to 1.2 V, depending on the layer, so only the mean of many is a prediction. A state's shares are as the DFT code divides it among the atoms, and another division would give other shares.", "zero_of_the_shifts": "The blank only adds HfO₂ to HfO₂, which should shift nothing, yet its vacuum step lies 0.26 ± 0.05 V from that of the stack with no layer, for an unknown cause. So the zero of these shifts is unsure by about that much, and those from the blank were mostly more negative than the measured ones. This layer's mean shift is negative from the blank and positive from the stack with no layer, so the calculation doesn't show which way it moves a threshold.", "threshold_shift_of_all_cells_V": {"mean": -0.131, "standard_error": 0.081, "cells": 126, "mean_from_the_stack_with_no_layer": 0.129}, "r2SCAN": {"vacuum_step_hafnia_less_silica_eV": -1.255, "slab_gap_eV": 3.91, "highest_filled_state_shares": {"O": 0.96, "Si": 0.0, "Hf": 0.04, "Sc": 0.0, "Ta": 0.0}, "lowest_empty_state_shares": {"O": 0.32, "Si": 0.01, "Hf": 0.14, "Sc": 0.52, "Ta": 0.01}, "threshold_shift_V": 0.287, "largest_force_left_eV_per_angstrom": 0.09, "dopants": {"Sc": {"effective_coordination_number": 4.42, "oxygen_bond_angstrom": 2.034, "share_of_its_oxygens_on_Si": 0.35, "share_of_its_oxygens_on_Hf": 0.62}, "Ta": {"effective_coordination_number": 4.33, "oxygen_bond_angstrom": 1.886, "share_of_its_oxygens_on_Si": 0.22, "share_of_its_oxygens_on_Hf": 0.56}}, "Si_O_Si_bridges": 42, "oxygens_on_one_Si": 12, "O_O_bonds": 0}, "structure_from_the_learned_potentials": {"cell_angstrom": [10.5, 10.5, 29.0], "elements": "O O O Si O O Si O O Si Si Si O O Si Si O Si O Si O Si Si Si O O Si O Si O O O Si Si O O Si O O Si O O Si O O O O O O O O O O Si O Si Si O O Si O O O O O O O O Si O O O O Hf Hf O O O O O O O O Hf Hf O O Hf O O O Hf O O O O Hf Hf O O O O Hf O Hf O O O Hf O Hf Hf O O O O O Hf Hf Hf O O O Hf Hf O O Hf O Hf O O O Hf O Hf O O O O Hf O Hf O O Sc Sc Sc O O O O Sc Ta Sc O Ta Sc O O O O O O O O", "tags": "0110111100111100010000100000110111010111101111010000110011100111100010102121122122212112121111111122221112222122121112211221221112222211211222111111111111111111111111", "positions_angstrom": [[9.99, 1.163, 5.327], [6.771, 1.146, 10.854], [3.263, 4.274, 18.829], [6.334, 0.602, 7.117], [10.329, 8.251, 9.251], [7.58, 5.495, 12.365], [1.097, 3.982, 11.401], [0.334, 9.382, 11.454], [8.33, 4.993, 7.82], [7.31, 4.896, 9.084], [0.026, 1.827, 9.262], [4.192, 8.726, 9.744], [8.389, 9.585, 10.453], [0.499, 2.916, 10.341], [10.016, 8.405, 7.708], [2.273, 7.023, 6.937], [2.165, 5.665, 6.039], [7.645, 6.807, 11.43], [5.89, 4.426, 8.403], [10.462, 2.546, 6.116], [2.137, 4.033, 8.108], [7.879, 7.685, 5.894], [5.105, 3.58, 15.013], [8.198, 4.75, 6.203], [9.816, 9.944, 7.207], [5.176, 10.099, 6.565], [4.969, 8.501, 6.787], [7.59, 0.715, 6.098], [7.109, 4.043, 11.834], [7.224, 6.333, 9.896], [8.616, 7.689, 7.331], [5.491, 4.04, 11.848], [4.052, 3.605, 11.249], [9.645, 8.606, 10.644], [2.608, 6.528, 8.462], [7.649, 3.852, 10.292], [9.007, 10.452, 5.882], [4.245, 2.03, 10.906], [3.8, 4.606, 10.004], [7.794, 0.441, 9.817], [2.586, 3.598, 12.012], [3.49, 7.952, 6.342], [5.477, 6.454, 15.326], [9.214, 7.276, 11.401], [8.995, 1.454, 9.578], [4.992, 0.039, 12.483], [8.546, 9.016, 5.13], [0.078, 4.15, 12.632], [6.987, 0.029, 8.482], [0.841, 7.789, 6.986], [8.214, 6.169, 5.36], [1.482, 3.083, 5.756], [2.574, 9.113, 9.81], [5.218, 0.75, 11.036], [6.249, 7.796, 6.049], [5.566, 3.624, 7.004], [2.464, 5.141, 9.266], [6.887, 7.984, 12.189], [1.017, 0.579, 9.548], [2.477, 4.132, 6.524], [10.492, 2.224, 7.699], [7.865, 3.056, 12.879], [4.407, 7.813, 11.031], [4.819, 10.225, 9.889], [5.169, 5.12, 14.481], [5.664, 2.043, 7.317], [4.088, 3.887, 6.376], [4.992, 8.235, 8.376], [1.658, 10.122, 10.679], [6.736, 4.058, 5.956], [1.334, 5.281, 10.429], [9.41, 3.754, 5.773], [3.55, 0.417, 21.856], [9.21, 0.494, 19.729], [2.138, 5.674, 22.341], [6.233, 4.11, 18.449], [9.99, 8.939, 19.543], [8.759, 2.176, 23.821], [8.761, 9.171, 23.822], [2.962, 1.658, 17.985], [1.023, 0.425, 22.056], [6.274, 3.926, 22.056], [0.701, 9.175, 23.868], [4.788, 2.788, 18.376], [10.055, 0.424, 23.448], [4.162, 3.582, 16.382], [1.461, 6.527, 17.624], [2.139, 9.174, 22.341], [9.672, 9.56, 15.086], [8.76, 5.676, 23.823], [10.181, 2.206, 19.162], [8.85, 3.854, 19.734], [6.068, 1.386, 17.529], [2.182, 0.288, 12.077], [8.874, 6.919, 17.772], [7.884, 2.1, 20.179], [3.017, 5.214, 17.035], [10.149, 0.474, 16.336], [8.802, 7.419, 21.864], [3.509, 9.172, 23.814], [8.803, 0.42, 21.865], [0.7, 2.175, 23.869], [3.375, 0.46, 19.778], [4.335, 9.897, 18.212], [10.245, 5.318, 16.955], [6.275, 0.427, 22.056], [3.549, 3.921, 21.858], [1.021, 3.924, 22.053], [4.802, 7.424, 23.443], [0.14, 4.739, 19.321], [7.39, 9.175, 22.349], [2.137, 2.175, 22.34], [6.579, 7.643, 18.74], [5.948, 2.174, 23.869], [7.853, 5.683, 20.057], [8.561, 0.484, 17.82], [1.45, 0.624, 15.238], [4.802, 0.423, 23.441], [10.055, 3.924, 23.447], [1.456, 3.237, 18.917], [2.115, 1.971, 20.31], [1.024, 7.424, 22.055], [6.276, 7.426, 22.058], [2.946, 0.092, 16.626], [4.802, 3.924, 23.442], [5.949, 5.674, 23.87], [4.932, 1.636, 19.93], [6.869, 5.886, 17.831], [1.688, 8.518, 13.836], [7.389, 2.175, 22.348], [3.507, 2.172, 23.811], [3.509, 5.676, 23.813], [0.702, 5.673, 23.868], [10.054, 7.423, 23.447], [4.13, 0.152, 15.15], [8.406, 7.677, 19.688], [3.551, 7.42, 21.856], [7.521, 9.567, 20.005], [1.298, 3.949, 16.997], [8.8, 3.923, 21.865], [7.39, 5.675, 22.35], [5.949, 9.176, 23.869], [6.379, 9.926, 18.115], [9.163, 2.063, 15.647], [4.402, 2.692, 13.9], [8.444, 8.001, 15.84], [0.591, 10.227, 13.47], [5.126, 8.478, 12.728], [7.082, 6.444, 15.793], [2.388, 8.635, 16.656], [9.729, 4.502, 15.188], [2.286, 9.227, 20.146], [3.545, 1.033, 13.552], [1.614, 7.507, 15.344], [1.275, 8.526, 18.621], [10.309, 7.007, 15.613], [9.48, 3.138, 13.874], [7.631, 2.51, 16.909], [10.263, 1.534, 13.341], [6.596, 3.202, 15.475], [8.565, 4.285, 17.691], [4.896, 6.211, 16.891], [2.552, 5.939, 15.161], [4.973, 7.728, 14.549], [7.075, 9.178, 16.501], [0.915, 10.362, 17.798]]}, "structure_after_r2SCAN": {"cell_angstrom": [10.5, 10.5, 29.0], "elements": "O O O Si O O Si O O Si Si Si O O Si Si O Si O Si O Si Si Si O O Si O Si O O O Si Si O O Si O O Si O O Si O O O O O O O O O O Si O Si Si O O Si O O O O O O O O Si O O O O Hf Hf O O O O O O O O Hf Hf O O Hf O O O Hf O O O O Hf Hf O O O O Hf O Hf O O O Hf O Hf Hf O O O O O Hf Hf Hf O O O Hf Hf O O Hf O Hf O O O Hf O Hf O O O O Hf O Hf O O Sc Sc Sc O O O O Sc Ta Sc O Ta Sc O O O O O O O O", "tags": "0110111100111100010000100000110111010111101111010000110011100111100010102121122122212112121111111122221112222122121112211221221112222211211222111111111111111111111111", "positions_angstrom": [[9.99, 1.163, 5.327], [6.743, 1.116, 10.806], [3.191, 3.951, 18.654], [6.334, 0.602, 7.117], [10.27, 8.187, 9.249], [7.669, 5.317, 12.366], [1.103, 3.908, 11.363], [0.276, 9.349, 11.372], [8.33, 4.993, 7.82], [7.31, 4.896, 9.084], [0.07, 1.74, 9.234], [4.195, 8.706, 9.735], [8.281, 9.475, 10.468], [0.585, 2.817, 10.295], [10.016, 8.405, 7.708], [2.273, 7.023, 6.937], [2.165, 5.665, 6.039], [7.663, 6.688, 11.518], [5.89, 4.426, 8.403], [10.462, 2.546, 6.116], [2.137, 4.033, 8.108], [7.879, 7.685, 5.894], [5.082, 3.397, 14.862], [8.198, 4.75, 6.203], [9.816, 9.944, 7.207], [5.176, 10.099, 6.565], [4.969, 8.501, 6.787], [7.59, 0.715, 6.098], [7.137, 3.912, 11.763], [7.225, 6.29, 9.966], [8.616, 7.689, 7.331], [5.525, 3.985, 11.768], [4.051, 3.578, 11.232], [9.574, 8.536, 10.634], [2.608, 6.528, 8.462], [7.686, 3.788, 10.221], [9.007, 10.452, 5.882], [4.217, 2.01, 10.839], [3.787, 4.618, 10.015], [7.795, 0.381, 9.824], [2.588, 3.572, 12.001], [3.49, 7.952, 6.342], [5.388, 6.242, 15.223], [9.211, 7.222, 11.453], [9.067, 1.313, 9.624], [4.989, -0.032, 12.391], [8.546, 9.016, 5.13], [0.038, 3.998, 12.559], [6.987, 0.029, 8.482], [0.841, 7.789, 6.986], [8.214, 6.169, 5.36], [1.482, 3.083, 5.756], [2.556, 8.962, 9.809], [5.184, 0.728, 10.968], [6.249, 7.796, 6.049], [5.566, 3.624, 7.004], [2.452, 5.136, 9.266], [6.912, 7.791, 12.399], [1.08, 0.488, 9.454], [2.477, 4.132, 6.524], [10.492, 2.224, 7.699], [7.838, 2.837, 12.75], [4.515, 7.831, 11.026], [4.723, 10.245, 9.807], [5.075, 4.938, 14.341], [5.664, 2.043, 7.317], [4.088, 3.887, 6.376], [4.992, 8.235, 8.376], [1.639, 10.016, 10.614], [6.736, 4.058, 5.956], [1.299, 5.233, 10.415], [9.41, 3.754, 5.773], [3.467, 0.107, 21.672], [9.143, 0.184, 19.563], [2.054, 5.364, 22.156], [6.184, 3.779, 18.294], [9.908, 8.634, 19.382], [8.675, 1.865, 23.636], [8.677, 8.861, 23.637], [2.888, 1.355, 17.797], [0.939, 0.114, 21.871], [6.19, 3.615, 21.872], [0.617, 8.865, 23.683], [4.721, 2.488, 18.188], [9.971, 0.113, 23.264], [4.111, 3.309, 16.206], [1.404, 6.236, 17.479], [2.055, 8.864, 22.157], [9.651, 9.311, 14.985], [8.676, 5.365, 23.639], [10.106, 1.891, 18.955], [8.786, 3.546, 19.559], [5.98, 1.097, 17.29], [2.177, 0.14, 12.017], [8.794, 6.631, 17.605], [7.823, 1.791, 19.994], [2.938, 4.922, 16.879], [10.095, 0.228, 16.235], [8.718, 7.108, 21.679], [3.425, 8.862, 23.63], [8.719, 0.109, 21.68], [0.616, 1.865, 23.684], [3.296, 0.149, 19.594], [4.27, 9.587, 18.017], [10.182, 5.036, 16.835], [6.191, 0.116, 21.871], [3.466, 3.611, 21.673], [0.938, 3.614, 21.868], [4.718, 7.114, 23.258], [0.081, 4.423, 19.138], [7.307, 8.865, 22.164], [2.053, 1.865, 22.156], [6.5, 7.345, 18.568], [5.864, 1.864, 23.685], [7.78, 5.38, 19.869], [8.474, 0.19, 17.655], [1.396, 0.398, 15.126], [4.718, 0.113, 23.257], [9.971, 3.613, 23.262], [1.394, 2.906, 18.722], [2.038, 1.65, 20.128], [0.94, 7.113, 21.87], [6.192, 7.115, 21.873], [2.906, -0.224, 16.456], [4.718, 3.614, 23.257], [5.865, 5.363, 23.685], [4.877, 1.288, 19.714], [6.796, 5.577, 17.682], [1.608, 8.25, 13.657], [7.305, 1.865, 22.163], [3.424, 1.862, 23.627], [3.425, 5.365, 23.628], [0.618, 5.363, 23.683], [9.971, 7.113, 23.262], [4.072, -0.108, 14.967], [8.318, 7.382, 19.505], [3.468, 7.11, 21.672], [7.445, 9.284, 19.808], [1.242, 3.649, 16.821], [8.716, 3.612, 21.68], [7.306, 5.365, 22.165], [5.865, 8.866, 23.684], [6.317, 9.649, 17.929], [9.11, 1.796, 15.5], [4.438, 2.518, 13.71], [8.387, 7.72, 15.662], [0.554, 10.014, 13.4], [5.136, 8.429, 12.774], [6.996, 6.198, 15.653], [2.275, 8.355, 16.479], [9.685, 4.236, 15.083], [2.219, 8.915, 19.97], [3.492, 0.9, 13.441], [1.531, 7.226, 15.156], [1.19, 8.226, 18.458], [10.24, 6.724, 15.478], [9.447, 2.915, 13.746], [7.552, 2.232, 16.74], [10.273, 1.341, 13.206], [6.58, 3.063, 15.329], [8.497, 4.002, 17.535], [4.818, 5.923, 16.774], [2.474, 5.656, 15.011], [4.839, 7.542, 14.525], [7.016, 8.891, 16.329], [0.852, 10.08, 17.684]]}, "run_times": ["melt and quench of 2 cells with the learned potential PET-MAD, 64 runs (166 atoms): 2,144 to 5,477 s each on 4 vCPUs (AMD EPYC, Intel Xeon).", "r²SCAN relaxation, 127 runs (166 atoms): 121 to 1,001 s each on 16 vCPUs (AMD EPYC, Intel Xeon).", "HSE06 single point, 4 runs (166 atoms): 422 to 528 s each on 16 vCPUs (AMD EPYC)."]}